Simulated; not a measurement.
{"series": "A metal's adatom takes a ligand from the terrace and desorbs (the metal and its face: Nb on Nb(110); the atoms of that element that it already has: 2; its other ligands, which are O atoms: 0; the atoms of that element on the cell's terrace: 1)", "what_changes": "the element that it takes", "about": "These values are gathered from the members' own records, and the series may have further members that aren't given here. A pair of members is compared in the methods that have both. The methods disagree on it if two put it in opposite orders, each by more than any stated margin, and it's otherwise too close to tell if one is within that margin. Signs are counted likewise. A percentage is null where the mean size is within the margin. Agreement between methods doesn't show that they're right.", "quantities": [{"quantity": "the barrier to the ligand's uptake, from the lowest earlier minimum, in eV", "methods_and_checks": ["Plane-wave PAW DFT on slabs in the DFT code, with no zero-point terms. A learned potential proposed the structures, r²SCAN+rVV10 converged them, and any other method is a single point on those. This sort of step hasn't been checked against measurements. In a related check of 14 measured bonds of H, O, Cl and I atoms to metals, r²SCAN+rVV10 overbound by a mean 12% (28% in the four with a halogen), where RPBE erred by 5%. RPBE has no dispersion term, so can put a state that dispersion binds, as it does a large adsorbed molecule, far too high. The methods' agreement is therefore also counted without it. Each member's path starts from just one arrangement. So a difference of several tenths of an eV, or as much as a barrier itself, may only reflect the side from which the ligand comes, or a missed path."], "members": [{"member": "F", "note": "Its own record lists a doubt. It counts from a form of the surface 0.11 eV below the prepared one. The barrier counts from before a move of 2.2 Å to the path's start, whose own saddle wasn't located. ", "r²SCAN+rVV10": 0.86, "rev-vdW-DF2": 0.72, "RPBE": 0.7}, {"member": "Cl", "note": "Its own record lists a doubt. One of its adsorbed product's ligands still sits in a hollow of the terrace.", "r²SCAN+rVV10": 0.52, "rev-vdW-DF2": 0.46, "RPBE": 0.54}, {"member": "Br", "note": "Its own record lists a doubt. One of its adsorbed product's ligands still sits in a hollow of the terrace. The barrier's saddle is that of the approach across the terrace, with the new bond's atoms still 4.5 Å apart. The new bond forms over another saddle than the barrier's, which r²SCAN+rVV10 puts at +0.47 eV from the surface before the step.", "r²SCAN+rVV10": 0.52, "rev-vdW-DF2": 0.43, "RPBE": 0.47}], "agreement": {"margin": 0.03, "all methods but RPBE": {"on_each_member's_sign": {"agree": 3, "disagree": 0}, "on_each_pair's_order": {"agree": 2, "disagree": 0, "too_close_to_tell": 1}}, "all methods": {"on_each_member's_sign": {"agree": 3, "disagree": 0}, "on_each_pair's_order": {"agree": 2, "disagree": 0, "too_close_to_tell": 1}}, "rev-vdW-DF2 against r²SCAN+rVV10": {"on_each_member's_sign": {"agree": 3, "disagree": 0}, "on_each_pair's_order": {"agree": 2, "disagree": 0, "too_close_to_tell": 1}, "mean_difference": -0.0967, "mean_absolute_difference_as_percent_of_the_mean_size": 15.3, "mean_absolute_difference_in_changes_between_members_as_percent_of_their_mean_size": 23.5}, "RPBE against r²SCAN+rVV10": {"on_each_member's_sign": {"agree": 3, "disagree": 0}, "on_each_pair's_order": {"agree": 2, "disagree": 0, "too_close_to_tell": 1}, "mean_difference": -0.0633, "mean_absolute_difference_as_percent_of_the_mean_size": 12.1, "mean_absolute_difference_in_changes_between_members_as_percent_of_their_mean_size": 52.9}}}, {"quantity": "the reaction energy of the ligand's uptake, to the lowest adsorbed product found, in eV", "methods_and_checks": ["Plane-wave PAW DFT on slabs in the DFT code, with no zero-point terms. A learned potential proposed the structures, r²SCAN+rVV10 converged them, and any other method is a single point on those. This sort of step hasn't been checked against measurements. In a related check of 14 measured bonds of H, O, Cl and I atoms to metals, r²SCAN+rVV10 overbound by a mean 12% (28% in the four with a halogen), where RPBE erred by 5%. RPBE has no dispersion term, so can put a state that dispersion binds, as it does a large adsorbed molecule, far too high. The methods' agreement is therefore also counted without it."], "members": [{"member": "F", "note": "Its own record lists a doubt. It counts from a form of the surface 0.11 eV below the prepared one.", "r²SCAN+rVV10": 0.74, "rev-vdW-DF2": 0.59, "RPBE": 0.51}, {"member": "Cl", "note": "Its own record lists a doubt. One of its adsorbed product's ligands still sits in a hollow of the terrace.", "r²SCAN+rVV10": 0.4, "rev-vdW-DF2": 0.36, "RPBE": 0.47}, {"member": "Br", "note": "Its own record lists a doubt. One of its adsorbed product's ligands still sits in a hollow of the terrace.", "r²SCAN+rVV10": 0.41}]}, {"quantity": "the desorption energy of the lowest adsorbed product found, in eV", "methods_and_checks": ["Plane-wave PAW DFT on slabs in the DFT code, with no zero-point terms. A learned potential proposed the structures, r²SCAN+rVV10 converged them, and any other method is a single point on those. This sort of step hasn't been checked against measurements. In a related check of 14 measured bonds of H, O, Cl and I atoms to metals, r²SCAN+rVV10 overbound by a mean 12% (28% in the four with a halogen), where RPBE erred by 5%. RPBE has no dispersion term, so can put a state that dispersion binds, as it does a large adsorbed molecule, far too high. The methods' agreement is therefore also counted without it."], "members": [{"member": "F", "note": "Its own record lists a doubt.", "r²SCAN+rVV10": 3.94, "rev-vdW-DF2": 3.7, "RPBE": 2.51}, {"member": "Cl", "note": "Its own record lists a doubt. One of its adsorbed product's ligands still sits in a hollow of the terrace.", "r²SCAN+rVV10": 5.66, "rev-vdW-DF2": 5.32, "RPBE": 3.37}, {"member": "Br", "note": "Its own record lists a doubt. One of its adsorbed product's ligands still sits in a hollow of the terrace.", "r²SCAN+rVV10": 6.11, "rev-vdW-DF2": 5.74, "RPBE": 3.81}], "agreement": {"margin": 0.03, "all methods but RPBE": {"on_each_member's_sign": {"agree": 3, "disagree": 0}, "on_each_pair's_order": {"agree": 3, "disagree": 0}}, "all methods": {"on_each_member's_sign": {"agree": 3, "disagree": 0}, "on_each_pair's_order": {"agree": 3, "disagree": 0}}, "rev-vdW-DF2 against r²SCAN+rVV10": {"on_each_member's_sign": {"agree": 3, "disagree": 0}, "on_each_pair's_order": {"agree": 3, "disagree": 0}, "mean_difference": -0.317, "mean_absolute_difference_as_percent_of_the_mean_size": 6.0, "mean_absolute_difference_in_changes_between_members_as_percent_of_their_mean_size": 6.0}, "RPBE against r²SCAN+rVV10": {"on_each_member's_sign": {"agree": 3, "disagree": 0}, "on_each_pair's_order": {"agree": 3, "disagree": 0}, "mean_difference": -2.01, "mean_absolute_difference_as_percent_of_the_mean_size": 38.3, "mean_absolute_difference_in_changes_between_members_as_percent_of_their_mean_size": 40.1}}}, {"quantity": "the reaction energy, to the product in the gas, in eV", "methods_and_checks": ["Plane-wave PAW DFT on slabs in the DFT code, with no zero-point terms. A learned potential proposed the structures, r²SCAN+rVV10 converged them, and any other method is a single point on those. This sort of step hasn't been checked against measurements. In a related check of 14 measured bonds of H, O, Cl and I atoms to metals, r²SCAN+rVV10 overbound by a mean 12% (28% in the four with a halogen), where RPBE erred by 5%. RPBE has no dispersion term, so can put a state that dispersion binds, as it does a large adsorbed molecule, far too high. The methods' agreement is therefore also counted without it."], "members": [{"member": "F", "note": "Its own record lists a doubt. It counts from a form of the surface 0.11 eV below the prepared one.", "r²SCAN+rVV10": 4.68, "rev-vdW-DF2": 4.29, "RPBE": 3.02}, {"member": "Cl", "note": "Its own record lists a doubt. One of its adsorbed product's ligands still sits in a hollow of the terrace.", "r²SCAN+rVV10": 6.06, "rev-vdW-DF2": 5.69, "RPBE": 3.84}, {"member": "Br", "note": "Its own record lists a doubt. One of its adsorbed product's ligands still sits in a hollow of the terrace.", "r²SCAN+rVV10": 6.51, "rev-vdW-DF2": 6.12, "RPBE": 4.25}], "agreement": {"margin": 0.03, "all methods but RPBE": {"on_each_member's_sign": {"agree": 3, "disagree": 0}, "on_each_pair's_order": {"agree": 3, "disagree": 0}}, "all methods": {"on_each_member's_sign": {"agree": 3, "disagree": 0}, "on_each_pair's_order": {"agree": 3, "disagree": 0}}, "rev-vdW-DF2 against r²SCAN+rVV10": {"on_each_member's_sign": {"agree": 3, "disagree": 0}, "on_each_pair's_order": {"agree": 3, "disagree": 0}, "mean_difference": -0.383, "mean_absolute_difference_as_percent_of_the_mean_size": 6.7, "mean_absolute_difference_in_changes_between_members_as_percent_of_their_mean_size": 1.1}, "RPBE against r²SCAN+rVV10": {"on_each_member's_sign": {"agree": 3, "disagree": 0}, "on_each_pair's_order": {"agree": 3, "disagree": 0}, "mean_difference": -2.05, "mean_absolute_difference_as_percent_of_the_mean_size": 35.6, "mean_absolute_difference_in_changes_between_members_as_percent_of_their_mean_size": 32.8}}}]}